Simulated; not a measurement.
{"material": "amorphous SiO₂/largely crystalline HfO₂ with an oxide layer of 50% Hg and 50% Sn", "family": "dipole layers between amorphous silica and largely crystalline hafnia", "design": {"dopant": "Hg", "codopant": "Sn", "share": 50}, "added_cations_1e14_per_cm2": {"Hg": 3.63, "Sn": 3.63}, "method": "Learned potentials made this structure. NEP89 quenched the two films, and PET-MAD relaxed them, and then, with every mass set to 25 u, melted the middle of the stack at 5000 K, held it at 3200 K for 4.5 ps, cooled it to 1400 K in 9 ps and then to 100 K, and relaxed it. r²SCAN at 500 eV (PAW, Γ point, dipole correction) then relaxed it for up to 12 steps, towards 0.12 eV/Å. Atoms tagged 0 stayed where the potentials put them, and those tagged 2 moved as one body. The undoped stacks' and crystalline oxides' values were calculated beforehand in the DFT code, with the same PAW files. A threshold shift is the vacuum step of a blank, which is the same stack with a layer of HfO₂, less this stack's.", "check_against_measurements": "This method missed its check: for six elements, differences between mean shifts were 0.32 V off, where 0.25 was allowed and predicting no change gives 0.44. That supports a large change's direction, and not its size. The other quantities are unchecked. No measured shift was compared for Hg. No measured shift was compared for Sn.", "limits": "There is no silicon channel, gate metal or fixed charge, and the layer was put at the interface by hand. The potentials have no explicit long-range electrostatics. PET-MAD's energies favour large dipoles more than r²SCAN's do, so it probably exaggerates differences between layers. The slab's free faces can set its gap. The melt's height is fixed by an assumed volume for each oxide, which the added thickness mostly repeats.", "note": "This is one small glass. Its step scatters from glass to glass by 0.6 to 1.2 V, depending on the layer, so only the mean of many is a prediction. A state's shares are as the DFT code divides it among the atoms, and another division would give other shares.", "zero_of_the_shifts": "The blank only adds HfO₂ to HfO₂, which should shift nothing, yet its vacuum step lies 0.26 ± 0.05 V from that of the stack with no layer, for an unknown cause. So the zero of these shifts is unsure by about that much, and those from the blank were mostly more negative than the measured ones.", "threshold_shift_of_all_cells_V": {"mean": -0.387, "standard_error": 0.074, "cells": 104, "mean_from_the_stack_with_no_layer": -0.126}, "r2SCAN": {"vacuum_step_hafnia_less_silica_eV": -0.613, "slab_gap_eV": 2.44, "highest_filled_state_shares": {"O": 0.96, "Si": 0.01, "Hf": 0.01, "Hg": 0.0, "Sn": 0.02}, "lowest_empty_state_shares": {"O": 0.53, "Si": 0.04, "Hf": 0.02, "Hg": 0.32, "Sn": 0.09}, "threshold_shift_V": -1.39, "largest_force_left_eV_per_angstrom": 0.08, "dopants": {"Hg": {"effective_coordination_number": 2.37, "oxygen_bond_angstrom": 2.053, "share_of_its_oxygens_on_Si": 0.5, "share_of_its_oxygens_on_Hf": 0.25}, "Sn": {"effective_coordination_number": 5.48, "oxygen_bond_angstrom": 2.055, "share_of_its_oxygens_on_Si": 0.33, "share_of_its_oxygens_on_Hf": 0.56}}, "Si_O_Si_bridges": 42, "oxygens_on_one_Si": 12, "O_O_bonds": 0}, "structure_from_the_learned_potentials": {"cell_angstrom": [10.5, 10.5, 30.0], "elements": "O O Si O Si Si Si O O O O Si O O O O O O O Si O Si O Si O Si Si O O Si O Si O O O O O Si O O Si O Si Si O O Si O O O O Si Si O O O Si O Si O O O O O O O O Si O Si Si O Hf O O Hf O Hf O O Hf O Hf O O O O O Hf Hf O O Hf O O O O Hf O O Hf O O O O O O O Hf Hf O O O O Hf O Hf O Hf Hf O O Hf Hf Hf O O Hf O O Hf O Hf O O O O Hf O Hf O O O O O O O Hg Sn Sn O O O Hg O Sn O Hg O Hg Sn O O O", "tags": "01110001101101101001010101101101101111000100010111111011000110001001110122111111122221211221121121211211112212212122222112221121222221112211212111111111111111111111", "positions_angstrom": [[1.367, 3.552, 9.359], [0.822, 5.061, 11.514], [6.948, 4.735, 9.869], [5.07, 3.859, 13.376], [2.68, 0.043, 7.564], [1.785, 3.06, 7.863], [7.221, 2.867, 6.248], [2.489, 8.381, 13.232], [8.963, 8.81, 11.165], [1.906, 1.447, 7.796], [6.721, 9.636, 11.932], [3.934, 8.0, 12.606], [5.672, 4.278, 8.951], [2.36, 4.071, 15.391], [6.474, 5.475, 14.167], [3.459, 10.0, 8.91], [6.224, 7.38, 16.502], [0.466, 3.497, 6.938], [2.461, 7.602, 8.89], [2.269, 0.004, 16.018], [6.526, 1.433, 5.847], [5.937, 4.071, 14.899], [8.234, 2.994, 7.6], [7.839, 9.909, 10.815], [9.153, 5.465, 6.87], [5.616, 5.376, 12.75], [7.545, 1.787, 13.974], [6.089, 9.77, 7.081], [8.448, 0.88, 10.878], [6.284, 9.746, 13.495], [8.081, 5.749, 9.189], [0.068, 8.876, 11.172], [3.108, 0.352, 12.836], [5.876, 3.805, 6.461], [10.496, 2.067, 15.494], [0.597, 7.478, 11.746], [4.401, 6.433, 12.664], [0.95, 3.572, 10.925], [10.291, 7.312, 8.183], [7.688, 7.738, 7.659], [4.943, 3.433, 7.772], [8.75, 0.771, 14.223], [8.811, 6.591, 7.991], [9.366, 3.856, 6.718], [3.839, 0.305, 6.416], [3.862, 8.389, 11.038], [5.399, 0.698, 6.813], [1.922, 2.793, 11.967], [9.372, 5.988, 13.134], [6.353, 5.325, 11.31], [3.525, 6.479, 15.547], [0.415, 6.133, 12.649], [8.501, 2.44, 11.202], [5.242, 8.067, 8.871], [7.636, 3.341, 10.224], [10.026, 2.858, 11.075], [3.756, 8.474, 9.442], [8.5, 3.417, 5.329], [6.584, 8.789, 8.248], [0.637, 10.016, 12.176], [1.322, 6.026, 14.02], [1.533, 9.385, 7.268], [3.312, 3.668, 7.561], [7.314, 9.8, 9.297], [1.23, 10.298, 14.66], [0.505, 9.265, 9.66], [5.182, 1.82, 8.003], [2.121, 5.694, 15.445], [7.899, 2.686, 12.676], [1.9, 9.894, 13.178], [1.046, 8.33, 8.447], [1.301, 5.962, 16.85], [8.48, 9.702, 23.137], [4.982, 0.638, 24.664], [5.005, 3.926, 16.171], [1.329, 0.132, 19.286], [1.473, 9.36, 21.009], [3.264, 3.102, 16.979], [8.428, 9.496, 21.048], [7.349, 9.074, 18.838], [10.254, 2.792, 20.543], [10.227, 5.57, 22.856], [1.475, 4.451, 23.141], [3.23, 0.314, 22.853], [3.228, 5.562, 22.846], [9.242, 8.653, 16.129], [10.23, 0.32, 22.844], [6.695, 1.208, 19.104], [1.234, 5.352, 18.78], [6.73, 7.038, 24.238], [1.478, 0.636, 24.665], [1.69, 6.9, 20.196], [4.884, 0.268, 19.121], [1.475, 3.078, 24.615], [3.49, 1.706, 18.61], [9.822, 4.095, 18.887], [4.975, 3.08, 24.619], [8.369, 5.474, 19.555], [3.227, 3.036, 22.659], [8.353, 0.338, 17.148], [6.642, 2.689, 20.57], [8.477, 5.89, 24.671], [3.1, 9.616, 19.057], [1.408, 4.21, 20.798], [7.172, 9.185, 14.68], [5.306, 9.802, 17.333], [10.228, 8.293, 22.658], [6.729, 8.291, 22.654], [6.803, 8.1, 20.549], [10.229, 7.04, 24.243], [4.979, 5.889, 24.66], [5.106, 9.48, 20.777], [10.23, 3.044, 22.657], [8.55, 4.201, 21.077], [3.23, 7.035, 24.234], [3.229, 8.288, 22.65], [10.23, 1.786, 24.239], [6.731, 0.319, 22.847], [6.73, 1.784, 24.242], [3.212, 2.929, 20.403], [8.477, 1.72, 20.818], [8.48, 0.637, 24.665], [1.479, 9.702, 23.136], [3.229, 1.785, 24.243], [10.322, 7.944, 20.523], [6.713, 4.122, 19.141], [8.478, 8.332, 24.611], [3.306, 8.113, 20.443], [4.978, 8.33, 24.608], [8.481, 3.078, 24.613], [4.978, 4.447, 23.14], [6.73, 5.566, 22.849], [8.479, 4.454, 23.143], [4.828, 1.698, 20.739], [7.112, 2.948, 15.044], [8.507, 6.942, 20.951], [1.481, 8.33, 24.609], [4.98, 9.701, 23.137], [4.928, 4.186, 21.03], [8.516, 0.232, 19.356], [1.481, 5.889, 24.667], [10.182, 1.421, 19.002], [6.724, 3.04, 22.662], [6.768, 6.615, 19.098], [3.023, 9.128, 16.059], [10.04, 6.529, 19.002], [1.577, 1.64, 20.647], [9.968, 3.174, 17.067], [7.184, 9.106, 16.768], [4.339, 7.869, 16.755], [4.964, 6.948, 20.907], [3.577, 4.415, 18.825], [6.171, 0.89, 13.728], [4.005, 2.11, 13.08], [10.222, 9.384, 19.16], [9.815, 0.114, 15.806], [1.596, 3.449, 18.024], [0.956, 2.642, 13.786], [4.934, 8.875, 13.506], [9.116, 7.311, 14.62], [5.113, 5.531, 19.438], [3.942, 7.109, 18.575], [1.053, 0.088, 17.114], [3.064, 1.392, 15.878]]}, "structure_after_r2SCAN": {"cell_angstrom": [10.5, 10.5, 30.0], "elements": "O O Si O Si Si Si O O O O Si O O O O O O O Si O Si O Si O Si Si O O Si O Si O O O O O Si O O Si O Si Si O O Si O O O O Si Si O O O Si O Si O O O O O O O O Si O Si Si O Hf O O Hf O Hf O O Hf O Hf O O O O O Hf Hf O O Hf O O O O Hf O O Hf O O O O O O O Hf Hf O O O O Hf O Hf O Hf Hf O O Hf Hf Hf O O Hf O O Hf O Hf O O O O Hf O Hf O O O O O O O Hg Sn Sn O O O Hg O Sn O Hg O Hg Sn O O O", "tags": "01110001101101101001010101101101101111000100010111111011000110001001110122111111122221211221121121211211112212212122222112221121222221112211212111111111111111111111", "positions_angstrom": [[1.367, 3.552, 9.359], [0.687, 5.162, 11.39], [6.963, 4.737, 9.855], [5.142, 3.957, 13.376], [2.68, 0.043, 7.564], [1.785, 3.06, 7.863], [7.221, 2.867, 6.248], [2.532, 8.548, 13.201], [8.965, 8.891, 11.213], [1.906, 1.447, 7.796], [6.681, 9.783, 11.863], [3.975, 8.092, 12.614], [5.672, 4.278, 8.951], [2.567, 4.321, 15.266], [6.588, 5.591, 14.079], [3.459, 10.0, 8.91], [6.38, 7.625, 16.368], [0.466, 3.497, 6.938], [2.461, 7.602, 8.89], [2.455, 0.3, 15.842], [6.526, 1.433, 5.847], [6.079, 4.208, 14.849], [8.234, 2.994, 7.6], [7.851, 9.977, 10.794], [9.153, 5.465, 6.87], [5.661, 5.46, 12.719], [7.617, 1.878, 13.93], [6.089, 9.77, 7.081], [8.495, 0.932, 10.791], [6.344, 9.84, 13.448], [8.081, 5.749, 9.189], [0.069, 8.959, 11.177], [3.191, 0.475, 12.532], [5.876, 3.805, 6.461], [10.472, 2.394, 15.314], [0.637, 7.578, 11.719], [4.462, 6.528, 12.629], [0.975, 3.656, 10.918], [10.291, 7.312, 8.183], [7.688, 7.738, 7.659], [4.943, 3.433, 7.772], [8.856, 0.89, 14.098], [8.811, 6.591, 7.991], [9.366, 3.856, 6.718], [3.839, 0.305, 6.416], [3.884, 8.44, 11.032], [5.399, 0.698, 6.813], [2.097, 3.095, 11.942], [9.452, 6.1, 13.186], [6.367, 5.343, 11.271], [3.678, 6.768, 15.336], [0.452, 6.225, 12.585], [8.568, 2.477, 11.171], [5.242, 8.067, 8.871], [7.747, 3.387, 10.162], [10.124, 2.82, 11.17], [3.756, 8.474, 9.442], [8.5, 3.417, 5.329], [6.584, 8.789, 8.248], [0.665, 10.128, 12.12], [1.482, 6.132, 13.846], [1.533, 9.385, 7.268], [3.312, 3.668, 7.561], [7.314, 9.8, 9.297], [1.391, 10.616, 14.501], [0.505, 9.265, 9.66], [5.182, 1.82, 8.003], [2.299, 5.936, 15.283], [7.853, 2.742, 12.585], [1.991, 10.071, 13.04], [1.046, 8.33, 8.447], [1.465, 6.256, 16.655], [8.688, 10.074, 22.921], [5.19, 1.009, 24.449], [5.2, 4.185, 16.157], [1.564, 0.498, 19.102], [1.677, 9.724, 20.796], [3.428, 3.377, 16.868], [8.646, 9.841, 20.83], [7.551, 9.4, 18.653], [10.453, 3.142, 20.347], [10.435, 5.942, 22.64], [1.683, 4.823, 22.925], [3.438, 0.686, 22.637], [3.436, 5.933, 22.631], [9.434, 8.924, 16.026], [10.438, 0.691, 22.629], [6.881, 1.538, 18.903], [1.428, 5.714, 18.609], [6.937, 7.409, 24.022], [1.685, 1.008, 24.45], [1.875, 7.252, 20.024], [5.079, 0.586, 18.93], [1.683, 3.45, 24.4], [3.59, 1.956, 18.439], [10.031, 4.465, 18.699], [5.182, 3.451, 24.404], [8.576, 5.837, 19.359], [3.435, 3.407, 22.443], [8.506, 0.633, 16.964], [6.848, 3.036, 20.356], [8.684, 6.262, 24.456], [3.304, 9.913, 18.85], [1.607, 4.575, 20.592], [7.344, 9.271, 14.53], [5.486, 10.085, 17.124], [10.436, 8.665, 22.443], [6.936, 8.663, 22.439], [6.996, 8.431, 20.36], [10.437, 7.412, 24.028], [5.187, 6.26, 24.445], [5.308, 9.825, 20.566], [10.438, 3.415, 22.442], [8.749, 4.553, 20.862], [3.438, 7.406, 24.018], [3.437, 8.659, 22.434], [10.438, 2.158, 24.023], [6.938, 0.69, 22.632], [6.938, 2.156, 24.027], [3.401, 3.269, 20.24], [8.677, 2.072, 20.602], [8.688, 1.008, 24.449], [1.687, 10.073, 22.921], [3.437, 2.156, 24.028], [10.51, 8.325, 20.314], [6.932, 4.459, 18.924], [8.686, 8.703, 24.395], [3.496, 8.439, 20.253], [5.186, 8.701, 24.393], [8.689, 3.45, 24.397], [5.186, 4.818, 22.924], [6.938, 5.938, 22.633], [8.687, 4.825, 22.927], [5.02, 2.045, 20.508], [7.22, 3.059, 14.988], [8.705, 7.294, 20.742], [1.689, 8.702, 24.394], [5.188, 10.072, 22.921], [5.141, 4.536, 20.818], [8.721, 0.579, 19.154], [1.689, 6.261, 24.451], [10.391, 1.769, 18.808], [6.932, 3.411, 22.446], [6.959, 6.956, 18.904], [3.162, 9.405, 15.882], [10.245, 6.898, 18.798], [1.768, 1.996, 20.481], [10.134, 3.501, 16.923], [7.356, 9.356, 16.619], [4.5, 8.153, 16.56], [5.156, 7.284, 20.684], [3.793, 4.695, 18.641], [6.233, 0.967, 13.765], [4.113, 2.182, 13.023], [10.441, 9.746, 18.937], [9.998, 0.389, 15.679], [1.771, 3.782, 17.871], [1.13, 2.929, 13.744], [4.993, 8.965, 13.51], [9.299, 7.52, 14.589], [5.32, 5.852, 19.215], [4.078, 7.376, 18.367], [1.243, 0.446, 16.928], [3.27, 1.673, 15.671]]}, "run_times": ["melt and quench of 2 cells with the learned potential PET-MAD, 64 runs (164 atoms): 2,399 to 5,592 s each on 4 vCPUs (AMD EPYC, Intel Xeon).", "r²SCAN relaxation, 123 runs (164 atoms): 128 to 1,615 s each on 16 vCPUs (AMD EPYC, Intel Xeon).", "HSE06 single point, 4 runs (164 atoms): 412 to 1,012 s each on 16 vCPUs (AMD EPYC, Intel Xeon)."]}